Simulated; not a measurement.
{"formula": "C12H14Cl4N4O2Pt", "space_group": "P-1", "property": "relaxed structure and formation energy", "method": {"name": "r²SCAN+rVV10", "program": "dft", "known_error": "On molecular and organic crystals with hydrogen in our tests, none with a Hubbard U, it put 14 formation energies 0.1 eV per atom below their measured enthalpies, and made volumes 5% too small, on average. Its competing phases and elements may have used any of our builds. Put on one zero, their energies agreed within 0.13 meV per atom in nine of ten, but about one magnetic run in fifty ended in another state."}, "notes": ["The values with spin–orbit coupling rest on a further run, with no atom moved. All the others leave it out.", "The hull is built from a list of measured and predicted phases of these elements, in the same method. Most of those were relaxed by a learned potential and then loosely by DFT, which in a few left the potential's cell as it was.", "In our tests the cohesive energies of 22 transition metals missed by 0.4 eV per atom on average, and a compound carries its elements' errors in proportion.", "The formation energy leaves out zero-point energy, which matters with so much hydrogen, and in our tests those of compounds rich in N–H bonds lay 0.06 to 0.19 eV per atom below their measured enthalpies.", "The cohesive energy is relative to free atoms, and not to free molecules.", "An organic compound can lie far above the hull and still keep, since its bonds change only over high barriers.", "The groups are judged by their atoms' distances, and leave out bonds to metals.", "A label such as C1 counts that element's sites, in the structure's order.", "The formation energy is relative to fcc Pt, graphite, O₂ molecules, N₂ molecules, H₂ molecules and Cl₂ molecules.", "Our list of phases has no other structure of this formula, so none was compared.", "With spin–orbit coupling a gap in r²SCAN+rVV10 is usually too narrow, so it needn't be nearer the real one than the gap without."], "caution": "Some of these results are doubtful; see the notes after them.", "structure": {"cell": {"a": 6.832, "b": 7.326, "c": 8.307, "alpha": 89.14, "beta": 73.75, "gamma": 88.23}, "sites": [["Pt", "1a", 0, 0, 0], ["C", "2i", 0.0107, 0.3226, 0.6556], ["C", "2i", 0.0946, 0.7671, 0.4403], ["C", "2i", 0.0876, 0.6388, 0.1775], ["C", "2i", 0.2277, 0.3804, 0.5914], ["C", "2i", 0.2934, 0.8143, 0.3665], ["C", "2i", 0.2875, 0.6876, 0.1096], ["O", "2i", 0.3031, 0.4667, 0.6853], ["N", "2i", 0.3301, 0.3366, 0.4345], ["N", "2i", 0.3833, 0.7724, 0.2056], ["H", "2i", 0.0297, 0.8003, 0.5716], ["H", "2i", 0.0063, 0.5708, 0.1029], ["H", "2i", 0.2675, 0.2678, 0.3574], ["H", "2i", 0.3855, 0.884, 0.4316], ["H", "2i", 0.3722, 0.6645, 0.9802], ["H", "2i", 0.4726, 0.3879, 0.3865], ["H", "2i", 0.4694, 0.1874, 0.8473], ["Cl", "2i", 0.2033, 0.1886, 0.1016], ["Cl", "2i", 0.2687, 0.9517, 0.7622]], "relaxed_in": "r²SCAN+rVV10", "before_relaxation": {"source": "a measured one from the Crystallography Open Database", "space_group": "P-1", "cell": {"a": 6.889, "b": 7.707, "c": 8.203, "alpha": 88.78, "beta": 72.91, "gamma": 89.47}, "sites": [["Pt", "1a", 0, 0, 0], ["C", "2i", 0.0078, 0.3269, 0.6607], ["C", "2i", 0.0879, 0.7682, 0.434], ["C", "2i", 0.0989, 0.6298, 0.1742], ["C", "2i", 0.2267, 0.3871, 0.5946], ["C", "2i", 0.2854, 0.8202, 0.3604], ["C", "2i", 0.2957, 0.6842, 0.1055], ["O", "2i", 0.2981, 0.4707, 0.6885], ["N", "2i", 0.3274, 0.3448, 0.437], ["N", "2i", 0.3828, 0.7769, 0.2001], ["H", "2i", 0.0198, 0.7968, 0.5459], ["H", "2i", 0.0372, 0.5638, 0.1098], ["H", "2i", 0.2687, 0.2858, 0.3773], ["H", "2i", 0.3511, 0.8854, 0.4222], ["H", "2i", 0.3676, 0.6567, 0.9942], ["H", "2i", 0.4518, 0.3763, 0.394], ["H", "2i", 0.4937, 0.1898, 0.8437], ["Cl", "2i", 0.1993, 0.1823, 0.1028], ["Cl", "2i", 0.2699, 0.958, 0.7593]]}}, "values": {"formation_energy_eV_per_atom": -0.33, "energy_above_hull_meV_per_atom": 199, "cohesive_energy_eV_per_atom": 4.69, "band_gap_eV": 1.75, "gap_is_direct": false, "least_direct_gap_eV": 1.78, "density_g_per_cm3": 2.43, "volume_Å3_per_atom": 10.78, "magnetic_order": "none", "formation_energy_with_spin_orbit_eV_per_atom": -0.328, "band_gap_with_spin_orbit_eV": 1.5, "least_direct_gap_with_spin_orbit_eV": 1.51, "covalent_groups_of_non_metals_per_formula_unit": {"C6H7N2O": 2}, "dimensions_of_bonding": 0, "is_polar": false, "nearest_neighbours_Å": {"N–H": 1.01, "C–H": 1.08, "C–O": 1.24, "C–C": 1.38, "Pt–Cl": 2.31}, "neighbours": {"Pt": "4 Cl (2 at 2.31 and 2 at 2.32 Å) [PtCl₄ square]", "C1": "3 C (1 at 1.39, 1 at 1.40 and 1 at 1.50 Å)", "C2 and C3": "1 H at 1.08 Å and 2 C at 1.38 to 1.40 Å (C–C–C 119 to 120°)", "C4": "1 O at 1.24 Å, 1 N at 1.33 Å (O–C–N 123°) and 1 C at 1.50 Å", "C5 and C6": "1 H at 1.08 Å, 1 N at 1.33 to 1.34 Å and 1 C at 1.38 Å (N–C–C 119 to 120°)", "O": "1 C at 1.24 Å", "N1": "2 H at 1.01 and 1.02 Å (119° apart) and 1 C at 1.33 Å", "N2": "1 H at 1.03 Å and 2 C at 1.33 and 1.34 Å (C–N–C 123°)", "H1, H2, H4 and H5": "1 C at 1.08 Å", "H3 and H7": "1 N at 1.01 to 1.03 Å, facing 1 Cl at 2.37 Å (N–H···Cl 143 to 157°)", "H6": "1 N at 1.02 Å, facing 1 O at 1.85 Å (N–H···O 166°)", "Cl1 and Cl2": "1 Pt at 2.31 to 2.32 Å"}, "lowest_mixture_of_other_formulas": [{"formula": "NH4Cl", "space_group": "P-43m", "share_of_atoms": 0.527, "formation_energy_eV_per_atom": -0.706, "structure_is_from": "the Materials Project"}, {"formula": "C", "share_of_atoms": 0.297}, {"formula": "CO2", "space_group": "Pa-3", "share_of_atoms": 0.081, "formation_energy_eV_per_atom": -1.384, "structure_is_from": "the Materials Project"}, {"formula": "(NH4)2PtCl6", "space_group": "P2_1/c", "share_of_atoms": 0.057, "formation_energy_eV_per_atom": -0.754, "structure_is_by_analogy": true}, {"formula": "Pt", "share_of_atoms": 0.024}, {"formula": "N2", "space_group": "P4_2/mnm", "share_of_atoms": 0.013, "formation_energy_eV_per_atom": -0.047, "structure_is_from": "the Materials Project"}], "energy_above_that_mixture_meV_per_atom": 199}, "measured": ["Measured at 173 K: a = 6.889 Å, b = 7.707 Å, c = 8.203 Å, α = 88.78°, β = 72.91° and γ = 89.47° (Adams et al., Crystal Growth & Design, 2006; COD 4504601). The relaxed volume is 4.1% smaller. In the measured cell, the relaxed fractional coordinates put every atom but H within 0.11 Å of its measured place, and every H within 0.27 Å. A measured place of H is often rough, above all where it was found with X-rays, which hardly see H and put it too near the atom that it is bonded to.", "Measured: volume 11.39 Å³/atom (173 K, diffraction).", "Measured: volume 11.25 Å³/atom (173 K, diffraction)."], "notes_on_the_results": {"notes": ["DFT reaches this structure both by itself and after a learned potential has taken the relaxation's first steps. No distortion of lower symmetry was looked for, except any that an order of spins or orbitals brings, so the crystal may be unstable against one.", "The strongest bonds, judged by their lengths, form separate C₆H₇ON₂ and PtCl₄ groups, and the shortest contact between those is O–H at 1.85 Å. That joins two of one kind of part, and not parts of different kinds. Between atoms other than H it is O–N at 2.85 Å.", "No moments survive from a start with parallel spins.", "The band gap is indirect, from the zone-boundary point k = (0.5, 0.5, 0.5) to the zone-boundary point k = (0.5, 0, 0.5). The least direct gap lies at the zone-boundary point k = (0.5, 0, 0.5). Here k is in the reciprocal axes of the conventional cell.", "In our tests on crystals of molecules, so narrow a gap in r²SCAN+rVV10 was typically 25 to 40% narrower than HSE06's."]}, "run_times": {"relaxation_and_ground_state": ["The learned potential PET-MAD, first guess at the structure, which DFT may not use (37 atoms): 31 s on 4 vCPUs (AMD EPYC).", "r²SCAN+rVV10 single point, 3 runs (37 atoms): from 4 s (18 k-points) to 10 s (24 k-points, spin-polarised) on 16 vCPUs (AMD EPYC), summing to 23 s.", "r²SCAN+rVV10 relaxation, 5 runs (37 atoms): from 7 s (24 k-points, 2 steps) to 23 s (24 k-points, 15 steps) on 16 vCPUs (AMD EPYC), summing to 81 s.", "r²SCAN+rVV10 single point with band energies, 2 runs (37 atoms, 24 k-points): 11 s (bands at 45 k-points) and 16 s (bands at 105 k-points) on 16 vCPUs (AMD EPYC).", "r²SCAN+rVV10+SOC single point with band energies, 2 runs (37 atoms, 18 k-points): 17 s (with a search for the band edges over many further k-points) and 18 s (bands at 12 k-points) on 16 vCPUs (AMD EPYC).", "Together these used 46 vCPU-minutes."]}}